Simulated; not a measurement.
{"material": "amorphous SiO₂/largely crystalline HfO₂ with an oxide layer of 50% Ba and 50% Ca", "family": "dipole layers between amorphous silica and largely crystalline hafnia", "design": {"dopant": "Ca", "codopant": "Ba", "share": 50}, "added_cations_1e14_per_cm2": {"Ba": 3.63, "Ca": 3.63}, "method": "Learned potentials made this structure. NEP89 quenched the two films, and PET-MAD relaxed them, and then, with every mass set to 25 u, melted the middle of the stack at 5000 K, held it at 3200 K for 4.5 ps, cooled it to 1400 K in 9 ps and then to 100 K, and relaxed it. r²SCAN at 500 eV (PAW, Γ point, dipole correction) then relaxed it for up to 12 steps, towards 0.12 eV/Å. Atoms tagged 0 stayed where the potentials put them, and those tagged 2 moved as one body. The undoped stacks' and crystalline oxides' values were calculated beforehand in the DFT code, with the same PAW files. A threshold shift is the vacuum step of a blank, which is the same stack with a layer of HfO₂, less this stack's.", "check_against_measurements": "This method missed its check: for six elements, differences between mean shifts were 0.32 V off, where 0.25 was allowed and predicting no change gives 0.44. That supports a large change's direction, and not its size. The other quantities are unchecked. No measured shift was compared for Ba. No measured shift was compared for Ca.", "limits": "There is no silicon channel, gate metal or fixed charge, and the layer was put at the interface by hand. The potentials have no explicit long-range electrostatics. PET-MAD's energies favour large dipoles more than r²SCAN's do, so it probably exaggerates differences between layers. The slab's free faces can set its gap. The melt's height is fixed by an assumed volume for each oxide, which the added thickness mostly repeats.", "note": "This is one small glass. Its step scatters from glass to glass by 0.6 to 1.2 V, depending on the layer, so only the mean of many is a prediction. A state's shares are as the DFT code divides it among the atoms, and another division would give other shares.", "zero_of_the_shifts": "The blank only adds HfO₂ to HfO₂, which should shift nothing, yet its vacuum step lies 0.26 ± 0.05 V from that of the stack with no layer, for an unknown cause. So the zero of these shifts is unsure by about that much, and those from the blank were mostly more negative than the measured ones.", "threshold_shift_of_all_cells_V": {"mean": -1.093, "standard_error": 0.077, "cells": 128, "mean_from_the_stack_with_no_layer": -0.828}, "r2SCAN": {"vacuum_step_hafnia_less_silica_eV": -0.5, "slab_gap_eV": 3.992, "highest_filled_state_shares": {"O": 0.94, "Si": 0.0, "Hf": 0.02, "Ca": 0.01, "Ba": 0.03}, "lowest_empty_state_shares": {"O": 0.39, "Si": 0.0, "Hf": 0.6, "Ca": 0.0, "Ba": 0.0}, "threshold_shift_V": -1.177, "largest_force_left_eV_per_angstrom": 0.098, "dopants": {"Ba": {"effective_coordination_number": 4.97, "oxygen_bond_angstrom": 2.689, "share_of_its_oxygens_on_Si": 0.52, "share_of_its_oxygens_on_Hf": 0.52}, "Ca": {"effective_coordination_number": 5.28, "oxygen_bond_angstrom": 2.381, "share_of_its_oxygens_on_Si": 0.22, "share_of_its_oxygens_on_Hf": 0.78}}, "Si_O_Si_bridges": 46, "oxygens_on_one_Si": 5, "O_O_bonds": 0}, "structure_from_the_learned_potentials": {"cell_angstrom": [10.5, 10.5, 29.0], "elements": "O O O O Si O O Si Si Si O O Si O O O O Si Si O O O O O Si Si O Si O O O O O Si Si Si O Si Si Si Si O O O O O O Si O O O O O O O O O O Si Si Si O O Si O O Si O O O Si O O O Hf O O Hf O O O Hf O O Hf O Hf Hf O O O O Hf Hf Hf O O O Hf Hf O O O O O O O Hf Hf Hf Hf O O Hf Hf O O O O Hf O O Hf Hf O Hf O Hf O O O Hf O O O O O O Hf O O O O O O Ca Ca Ba O Ba Ca O Ba O O O Ca Ba O O", "tags": "0100101111100111011011101001101010000000011100100110101000010000011011102121121212222122211211122112222222111111122211111211211212121212222212111111111111111111", "positions_angstrom": [[6.782, 2.084, 7.38], [8.373, 8.505, 10.829], [2.41, 1.189, 8.177], [6.141, 0.869, 5.14], [1.934, 5.004, 12.009], [6.708, 7.78, 6.408], [5.59, 7.484, 11.836], [10.398, 0.811, 11.604], [0.058, 5.271, 9.671], [5.866, 8.708, 12.911], [3.045, 3.802, 12.172], [4.824, 8.987, 5.261], [7.979, 6.825, 6.826], [5.129, 2.175, 11.85], [4.72, 6.158, 9.732], [1.518, 5.206, 10.426], [10.348, 5.186, 8.062], [2.368, 0.425, 9.602], [8.503, 7.29, 9.776], [9.706, 1.882, 7.782], [1.27, 0.951, 10.606], [7.449, 8.691, 13.325], [9.982, 6.718, 10.123], [5.014, 4.557, 7.577], [5.162, 0.753, 11.02], [10.426, 5.354, 6.446], [1.465, 5.712, 5.994], [9.682, 3.823, 12.014], [2.112, 9.334, 9.248], [2.702, 5.34, 8.272], [9.643, 4.154, 10.42], [10.083, 3.88, 5.89], [9.961, 2.255, 12.21], [9.359, 0.531, 8.617], [7.016, 2.098, 5.767], [4.957, 0.007, 5.868], [5.346, 5.989, 5.318], [6.513, 0.741, 8.237], [1.21, 9.049, 7.9], [5.143, 7.518, 5.928], [9.977, 2.309, 6.236], [7.299, 6.246, 10.192], [9.166, 10.377, 12.373], [0.511, 4.577, 12.672], [9.336, 6.486, 5.951], [7.905, 10.429, 8.255], [3.728, 0.336, 10.467], [2.366, 6.455, 7.145], [0.948, 1.643, 5.901], [5.69, 10.15, 12.07], [6.129, 1.033, 9.774], [7.331, 5.355, 7.016], [9.997, 7.94, 13.064], [8.602, 1.874, 5.427], [4.151, 3.595, 9.845], [1.222, 7.476, 7.69], [6.362, 3.542, 5.367], [3.753, 7.246, 6.791], [2.174, 0.802, 6.581], [5.846, 6.197, 10.906], [5.979, 4.816, 6.296], [10.334, 9.829, 8.176], [5.356, 10.391, 7.466], [4.13, 4.898, 8.893], [1.809, 9.721, 6.553], [2.546, 6.264, 12.74], [4.465, 3.604, 11.443], [3.577, 0.885, 5.76], [9.428, 0.811, 10.181], [5.528, 4.816, 11.773], [8.826, 8.791, 12.411], [8.545, 7.534, 8.146], [7.581, 5.636, 22.033], [9.01, 3.99, 19.131], [2.329, 6.756, 22.33], [0.498, 7.315, 18.066], [9.184, 9.483, 19.952], [9.331, 1.504, 22.331], [9.318, 1.716, 20.176], [7.579, 8.163, 21.841], [9.434, 6.92, 20.159], [4.079, 4.172, 23.43], [4.071, 2.915, 21.847], [5.83, 8.128, 23.793], [2.329, 1.507, 22.331], [6.174, 1.368, 15.386], [5.831, 6.754, 22.325], [4.079, 9.421, 23.428], [2.332, 5.322, 23.86], [0.72, 2.139, 17.967], [9.8, 10.461, 15.683], [0.576, 8.162, 21.844], [7.647, 8.29, 19.527], [0.725, 0.943, 14.847], [4.222, 2.935, 19.752], [5.833, 5.32, 23.854], [0.578, 2.913, 21.849], [3.549, 9.782, 18.574], [2.288, 0.705, 18.115], [5.83, 1.505, 22.33], [9.33, 2.877, 23.802], [2.327, 8.129, 23.799], [5.83, 0.069, 23.857], [2.331, 0.071, 23.858], [4.079, 0.39, 22.038], [7.579, 2.912, 21.846], [4.255, 7.142, 18.029], [0.344, 3.027, 19.656], [7.494, 2.645, 19.639], [0.38, 8.46, 19.763], [4.297, 8.372, 19.737], [0.406, 2.835, 15.073], [3.655, 4.706, 18.904], [0.579, 9.418, 23.429], [7.58, 9.417, 23.427], [9.33, 0.067, 23.858], [7.532, 6.469, 18.451], [0.823, 9.99, 18.573], [5.746, 6.912, 20.242], [5.484, 2.764, 16.534], [2.256, 5.621, 16.359], [7.58, 0.388, 22.04], [2.313, 6.155, 18.226], [5.686, 5.667, 18.497], [9.329, 8.126, 23.796], [9.482, 5.794, 18.351], [0.896, 4.831, 18.906], [7.581, 4.171, 23.426], [6.021, 4.068, 19.632], [9.329, 5.32, 23.856], [7.215, 1.909, 17.871], [0.58, 4.169, 23.433], [2.343, 1.946, 20.068], [5.829, 2.88, 23.798], [4.036, 2.102, 17.879], [0.58, 0.386, 22.039], [0.582, 5.635, 22.04], [2.328, 2.879, 23.803], [9.332, 6.754, 22.327], [4.071, 8.165, 21.844], [5.745, 1.662, 20.271], [4.079, 5.638, 22.039], [2.25, 0.738, 16.102], [2.339, 7.366, 20.084], [5.989, 4.724, 16.768], [9.934, 4.796, 14.721], [9.237, 0.422, 17.976], [4.279, 5.86, 14.789], [8.492, 4.179, 12.998], [5.71, 9.732, 16.71], [2.187, 3.357, 16.39], [4.929, 8.546, 14.165], [1.883, 8.522, 12.077], [8.073, 8.937, 17.598], [4.117, 3.395, 15.31], [9.368, 5.972, 16.406], [9.544, 8.226, 16.05], [7.491, 1.681, 13.418], [5.996, 9.362, 19.424], [0.972, 0.332, 12.926]]}, "structure_after_r2SCAN": {"cell_angstrom": [10.5, 10.5, 29.0], "elements": "O O O O Si O O Si Si Si O O Si O O O O Si Si O O O O O Si Si O Si O O O O O Si Si Si O Si Si Si Si O O O O O O Si O O O O O O O O O O Si Si Si O O Si O O Si O O O Si O O O Hf O O Hf O O O Hf O O Hf O Hf Hf O O O O Hf Hf Hf O O O Hf Hf O O O O O O O Hf Hf Hf Hf O O Hf Hf O O O O Hf O O Hf Hf O Hf O Hf O O O Hf O O O O O O Hf O O O O O O Ca Ca Ba O Ba Ca O Ba O O O Ca Ba O O", "tags": "0100101111100111011011101001101010000000011100100110101000010000011011102121121212222122211211122112222222111111122211111211211212121212222212111111111111111111", "positions_angstrom": [[6.782, 2.084, 7.38], [8.34, 8.498, 10.843], [2.41, 1.189, 8.177], [6.141, 0.869, 5.14], [1.858, 5.087, 11.903], [6.708, 7.78, 6.408], [5.532, 7.564, 11.773], [10.26, 0.854, 11.6], [-0.001, 5.23, 9.661], [5.746, 8.817, 12.814], [3.006, 3.935, 12.158], [4.824, 8.987, 5.261], [7.979, 6.825, 6.826], [5.095, 2.259, 11.859], [4.7, 6.184, 9.699], [1.478, 5.112, 10.32], [10.348, 5.186, 8.062], [2.326, 0.432, 9.61], [8.48, 7.284, 9.784], [9.706, 1.882, 7.782], [1.188, 0.867, 10.619], [7.296, 8.739, 13.349], [9.93, 6.67, 10.145], [5.014, 4.557, 7.577], [5.139, 0.868, 10.997], [10.426, 5.354, 6.446], [1.465, 5.712, 5.994], [9.595, 3.892, 11.998], [2.132, 9.342, 9.233], [2.702, 5.34, 8.272], [9.581, 4.101, 10.375], [10.083, 3.88, 5.89], [9.819, 2.306, 12.246], [9.359, 0.531, 8.617], [7.016, 2.098, 5.767], [4.957, 0.007, 5.868], [5.346, 5.989, 5.318], [6.513, 0.741, 8.237], [1.21, 9.049, 7.9], [5.143, 7.518, 5.928], [9.977, 2.309, 6.236], [7.252, 6.271, 10.168], [9.007, 10.428, 12.342], [0.455, 4.643, 12.58], [9.336, 6.486, 5.951], [7.905, 10.429, 8.255], [3.682, 0.44, 10.49], [2.366, 6.455, 7.145], [0.948, 1.643, 5.901], [5.708, 10.234, 11.974], [6.083, 1.117, 9.733], [7.331, 5.355, 7.016], [9.793, 7.998, 13.228], [8.602, 1.874, 5.427], [4.141, 3.615, 9.858], [1.222, 7.476, 7.69], [6.362, 3.542, 5.367], [3.753, 7.246, 6.791], [2.174, 0.802, 6.581], [5.806, 6.248, 10.887], [5.979, 4.816, 6.296], [10.334, 9.829, 8.176], [5.356, 10.391, 7.466], [4.13, 4.898, 8.893], [1.809, 9.721, 6.553], [2.38, 6.447, 12.511], [4.428, 3.688, 11.462], [3.577, 0.885, 5.76], [9.364, 0.871, 10.163], [5.493, 4.893, 11.776], [8.703, 8.846, 12.426], [8.545, 7.534, 8.146], [6.82, 6.084, 21.744], [8.262, 4.429, 18.836], [1.568, 7.203, 22.04], [-0.253, 7.736, 17.76], [8.435, 9.896, 19.643], [8.57, 1.951, 22.042], [8.559, 2.155, 19.889], [6.818, 8.61, 21.552], [8.67, 7.334, 19.85], [3.318, 4.619, 23.14], [3.31, 3.362, 21.557], [5.069, 8.575, 23.503], [1.568, 1.954, 22.042], [5.443, 1.769, 15.097], [5.07, 7.201, 22.035], [3.318, 9.868, 23.138], [1.571, 5.769, 23.57], [-0.034, 2.519, 17.736], [9.118, 10.978, 15.389], [-0.185, 8.609, 21.554], [6.905, 8.714, 19.22], [0.181, 1.389, 14.667], [3.488, 3.389, 19.481], [5.072, 5.767, 23.564], [-0.184, 3.36, 21.559], [2.811, 10.156, 18.302], [1.57, 1.12, 17.954], [5.07, 1.952, 22.04], [8.569, 3.324, 23.512], [1.566, 8.576, 23.51], [5.068, 0.516, 23.567], [1.57, 0.518, 23.568], [3.318, 0.837, 21.748], [6.818, 3.359, 21.556], [3.522, 7.542, 17.693], [-0.424, 3.47, 19.374], [6.752, 3.082, 19.363], [-0.374, 8.849, 19.481], [3.546, 8.756, 19.458], [-0.153, 3.277, 14.901], [2.902, 5.102, 18.494], [-0.182, 9.865, 23.139], [6.819, 9.864, 23.137], [8.57, 0.514, 23.568], [6.785, 6.91, 18.119], [0.112, 10.391, 18.356], [4.987, 7.31, 19.942], [4.782, 3.126, 16.303], [1.441, 6.086, 15.996], [6.819, 0.835, 21.75], [1.552, 6.602, 17.886], [4.959, 6.08, 18.212], [8.568, 8.573, 23.506], [8.727, 6.213, 18.001], [0.166, 5.232, 18.529], [6.82, 4.618, 23.137], [5.268, 4.513, 19.378], [8.568, 5.767, 23.566], [6.499, 2.3, 17.607], [-0.181, 4.616, 23.143], [1.602, 2.39, 19.802], [5.068, 3.327, 23.508], [3.347, 2.464, 17.664], [-0.181, 0.833, 21.749], [-0.179, 6.082, 21.75], [1.568, 3.326, 23.514], [8.571, 7.201, 22.037], [3.31, 8.612, 21.554], [4.997, 2.112, 19.981], [3.318, 6.086, 21.749], [1.621, 1.111, 15.951], [1.588, 7.756, 19.776], [5.355, 5.064, 16.54], [9.836, 5.567, 14.437], [8.541, 0.833, 17.732], [3.786, 6.203, 14.727], [8.393, 4.402, 12.877], [4.926, 10.181, 16.516], [1.495, 3.807, 16.317], [4.612, 8.777, 13.925], [2.09, 8.891, 12.342], [7.302, 9.388, 17.284], [3.37, 3.815, 15.177], [8.65, 6.382, 16.07], [8.718, 8.652, 15.673], [7.409, 1.994, 13.694], [5.24, 9.762, 19.164], [0.785, 0.452, 12.948]]}, "run_times": ["melt and quench of 2 cells with the learned potential PET-MAD, 64 runs (160 atoms): 1,966 to 6,242 s each on 4 vCPUs (AMD EPYC, Intel Xeon).", "r²SCAN relaxation, 128 runs (160 atoms): 118 to 1,112 s each on 16 vCPUs (AMD EPYC, Intel Xeon).", "HSE06 single point, 4 runs (160 atoms): 519 to 1,405 s each on 16 vCPUs (AMD EPYC, Intel Xeon)."]}